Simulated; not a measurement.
{"formula": "Bi4Cu4S9", "space_group": "Pnma", "property": "point defect", "of": {"defect": "Se on S's site", "site": ["S", "4c", 0.0303, 0.25, 0.8842]}, "method": {"name": "r²SCAN supercell at one k-point, searched from several starting structures in PBEsol, corrected for its size, and set against HSE06's band edges", "program": "VASP 6.6.1, with our DFT code for the band edges and the permittivity, and pydefect 0.10.1 for the correction"}, "notes": ["An electron that might trap itself beside it wasn't sought. Only the nearest neighbours are listed, so longer bonds may be left out.", "The remaining notes are on the crystal's structure and ground state.", "The ground state's band edges weren't searched for again with spin–orbit coupling, so its gap with that may be too wide. The ground state's two gaps alone don't show whether spin–orbit coupling has inverted the bands.", "r²SCAN puts Cu's and Ag's filled d levels too high, so such a compound's gap is typically 0.6 to 1.1 eV too narrow, and can close.", "With spin–orbit coupling a gap in r²SCAN is usually too narrow, unless the bands are inverted, so it needn't be nearer the real one than the gap without."], "caution": "The crystal's structure or ground state is in some doubt; see the notes after the results.", "values": {"host_band_gap_eV": 1.55, "stable_charges": [0], "transition_levels": [], "formation_energy_with_fermi_level_at_valence_band_top_eV": {"0": 0.07}, "formation_energy_with_fermi_level_in_mid_gap_eV": 0.07, "growth_for_these_energies": {"favours_the_defect": "most", "chemical_potentials_from_elements_at_0_K_eV": {"Se": -0.43, "S": -0.42}, "in_equilibrium_with": ["the phases into which the crystal would decompose, in its place", "solid Bi₂S₃ from the Materials Project", "solid Bi₂Se₂S (structure by analogy)"]}}, "structure": {"cell": {"a": 31.896, "b": 3.924, "c": 11.616}, "sites": [["Bi", "4c", 0.0275, 0.25, 0.1302], ["Bi", "4c", 0.2205, 0.25, 0.8524], ["Bi", "4c", 0.3918, 0.25, 0.2644], ["Bi", "4c", 0.4097, 0.25, 0.896], ["Cu", "4c", 0.0153, 0.25, 0.5816], ["Cu", "4c", 0.1362, 0.25, 0.1122], ["Cu", "4c", 0.1947, 0.25, 0.5657], ["Cu", "4c", 0.3053, 0.25, 0.6575], ["S", "4c", 0.0203, 0.25, 0.3691], ["S", "4c", 0.0303, 0.25, 0.8842], ["S", "4c", 0.0857, 0.25, 0.6089], ["S", "4c", 0.1435, 0.25, 0.9195], ["S", "4c", 0.154, 0.25, 0.4027], ["S", "4c", 0.1899, 0.25, 0.2473], ["S", "4c", 0.2628, 0.25, 0.5068], ["S", "4c", 0.3165, 0.25, 0.1733], ["S", "4c", 0.4023, 0.25, 0.6683]], "relaxed_in": "r²SCAN", "starting_structure": "a measured one from the Crystallography Open Database"}, "ground_state": {"method": "r²SCAN", "program": "our DFT code", "energy_above_hull_meV_per_atom": 17, "magnetic_order": "none"}, "notes_on_the_results": {"notes": ["Charges from +2 to −2 were calculated, in a supercell of 204 atoms whose images lie 11.6 Å apart. There, at one mean-value k-point, away from Γ, VASP relaxed 17 defect structures with PBEsol, and then, with r²SCAN, the best at each charge that the defect held. A relaxation stops, often at its first step in the second functional, once it is predicted to gain under 4 meV more in the first or 8 meV in the second, and that gain is counted. One that runs out of steps may have up to 50 meV left. The size correction (after Kumagai and Oba) uses a static permittivity of 22 to 103 by axis. Of three sites it is on the one that is lowest at a charge of 0, by 0.00 and 0.14 eV in PBEsol. Its other charges were started only there, and on another site its levels may differ. Of the nine sites that S has, only three were calculated.", "Aligned by the mean electrostatic potential, HSE06's valence-band top lies 0.62 eV below r²SCAN's, and its conduction-band bottom 0.01 eV below r²SCAN's, whose gap is 0.94 eV with the supercell's settings. These values leave out spin–orbit coupling, which narrows the ground state's gap by 0.48 eV. Unless it is said below, a deep level stays put while those edges move, so its depth changes by that edge's shift.", "The defect is neutral at every Fermi level, with no level in the gap.", "At a charge of 0, it has 5 Bi at 2.81 to 3.40 Å, where S had 5 Bi at 2.70 to 3.46 Å.", "These energies put the crystal 17 meV per atom above its competing phases of other formulas, which is within the functional's error, so it is taken as level with them, which narrows the chemical potentials' range or fixes them.", "The remaining notes are on the crystal's structure and ground state.", "Learned potentials relaxed some other structures of this formula and put them higher, and DFT didn't calculate them, so one may still be lower."], "on_the_method": {"known_error": "This sort of defect wasn't checked systematically, but donors' levels deeper than 0.1 eV were 0.4 eV from measured ones on average, and anion vacancies' 0.6 eV; formation energies were 0.5 eV off for Schottky and Frenkel pairs, nearly all in halides, and a like calculation of neutral oxygen vacancies was 0.8 eV off."}}, "run_times": {"this_property": ["Our DFT code, r²SCAN single point (68 atoms, 10 k-points): 23 s on 16 vCPUs (AMD EPYC).", "Our DFT code, HSE06 single point with band energies (68 atoms, 6 k-points, bands at 3 k-points): 16 min on 32 vCPUs (Intel Xeon).", "Our DFT code, r²SCAN single point with band energies (68 atoms, 16 k-points, bands at 4 k-points): 26 s on 16 vCPUs (AMD EPYC).", "Our DFT code, r²SCAN DFPT Γ-point phonons, permittivity and Born charges with their ground state (68 atoms, 20 k-points, 88-point k-mesh for the density and further k-points of its own for the field's response): 23 min on 32 vCPUs (AMD EPYC).", "pydefect, finite-size charge corrections, 17 runs: 3 to 10 s each on 4 vCPUs, summing to 94 s.", "Its runs, timed or not, include those on the perfect crystal, and any on an element, but not those behind its hull of competing phases."]}}